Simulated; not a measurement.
{"formula": "GaF3", "space_group": "Cmcm", "property": "lattice thermal conductivity", "of": {"temperature_K": 600}, "method": {"name": "the phonons' Boltzmann equation with three-phonon, four-phonon and isotope scattering, and wave-like tunnelling between branches, on forces from r²SCAN", "program": "The DFT code, phono3py 4.13 and FourPhonon 1.3, with our own scripts for the force constants", "known_error": "In our test of r²SCAN near 300 K on 7 crystals with such strongly damped phonons, it was typically a factor of 1.4 from the measured value, and mostly too low."}, "notes": ["The conductivity is a mean over directions, for the perfect lattice as it is at 0 K, whether or not that survives to this temperature.", "The force constants were fitted to the forces in 58 randomly displaced supercells, with Born charges found by perturbation theory with r²SCAN.", "The strongest bonds set the cubic forces' share, which says little of a loosely held atom.", "The carriers' medians are weighted by the heat that each mode carries, and that of the free path needn't be the product of the other two. These medians follow whichever modes still carry the heat, so more scattering can raise them.", "Branches are counted from the lowest at each wavevector.", "The phonons' mesh has 294 wavevectors, and a listed mode's share of the heat is that of all its equivalent wavevectors together. The modes nearest Γ also stand for the longer waves that the mesh misses, so their shares, and those of the lowest frequencies, depend on the mesh. The four-phonon rates are sampled at random, so the lifetime and share of a mode that is scattered mostly that way can be far off.", "Tunnelling between branches is in the conductivity, and is left out of the shares of the heat and of the medians.", "The grains' walls are taken to scatter every phonon. The values by axis within one grain have the bulk crystal's tunnelling.", "An element's sites are numbered in the order in which the structure lists them.", "Wavevectors q are in the reciprocal axes of the conventional cell.", "The remaining notes are on the crystal's structure and ground state.", "The gap of a halide in r²SCAN is typically 25 to 35% too narrow, by our tests."], "caution": "Some of these results are doubtful; see the notes after them.", "values": {"conductivity_W_per_m_K": 3.0, "conductivity_by_axis_W_per_m_K": {"a": 2.9, "b": 2.6, "c": 3.5}, "isotopically_pure_conductivity_W_per_m_K": 3.0, "conductivity_in_100_nm_grains_W_per_m_K": 2.7, "conductivity_by_axis_within_one_100_nm_grain_W_per_m_K": {"a": 2.5, "b": 2.3, "c": 3.1}, "frequency_below_which_heat_is_carried_in_100_nm_grains_cm-1": {"50%": 75, "90%": 378}, "percent_of_heat_by_the_lowest_three_branches_in_100_nm_grains": 58, "lattice_thermal_diffusivity_mm2_per_s": 1.0, "isochoric_heat_capacity_MJ_per_m3_K": 2.9, "heat_carriers": {"median_free_path_nm": 9.9, "median_speed_km_per_s": 2.7, "median_lifetime_ps": 3.1, "percent_of_heat_capacity_that_carries_half_the_heat": 1.2}, "frequency_below_which_heat_is_carried_cm-1": {"50%": 66, "90%": 356}, "percent_of_heat_by_frequency_cm-1": {"0 to 50": 31, "50 to 100": 38, "100 to 150": 10, "150 to 200": 3, "200 to 250": 2, "250 to 300": 2, "300 to 350": 2, "350 to 400": 3, "400 to 450": 1, "450 to 500": 2, "over 500": 4}, "percent_of_heat_by_branch": {"1": 26, "2": 24, "3": 14, "4": 4, "5": 2, "6": 2, "7 to 72": 28}, "modes_that_carry_the_most_heat": [{"branch": 2, "at": "q = (1/7, 1/3, 1/7)", "equivalent_wavevectors": 8, "frequency_cm-1": 49, "speed_km_per_s": 4.7, "lifetime_ps": 5.3, "percent_of_heat": 2.7}, {"branch": 1, "at": "q = (0, 0, 1/7)", "equivalent_wavevectors": 2, "frequency_cm-1": 17, "speed_km_per_s": 2.5, "lifetime_ps": 67, "percent_of_heat": 2.6}, {"branch": 1, "at": "q = (1/7, 0, 0)", "equivalent_wavevectors": 2, "frequency_cm-1": 18, "speed_km_per_s": 2.6, "lifetime_ps": 63, "percent_of_heat": 2.6}, {"branch": 2, "at": "q = (0, 1/3, 1/7)", "equivalent_wavevectors": 4, "frequency_cm-1": 46, "speed_km_per_s": 5.0, "lifetime_ps": 5.8, "percent_of_heat": 2.0}, {"branch": 2, "at": "q = (0, 0, 1/7)", "equivalent_wavevectors": 2, "frequency_cm-1": 18, "speed_km_per_s": 2.7, "lifetime_ps": 46, "percent_of_heat": 1.9}, {"branch": 1, "at": "q = (1/7, 1/3, 0)", "equivalent_wavevectors": 4, "frequency_cm-1": 30, "speed_km_per_s": 2.5, "lifetime_ps": 21, "percent_of_heat": 1.8}, {"branch": 3, "at": "q = (0, 1/3, 1/7)", "equivalent_wavevectors": 4, "frequency_cm-1": 54, "speed_km_per_s": 5.0, "lifetime_ps": 4.6, "percent_of_heat": 1.6}, {"branch": 1, "at": "q = (1/7, 0, 1/7)", "equivalent_wavevectors": 4, "frequency_cm-1": 31, "speed_km_per_s": 3.4, "lifetime_ps": 12, "percent_of_heat": 1.5}], "heat_capacity_weighted_anharmonic_linewidth_percent_of_frequency": 5.1, "cubic_forces_at_classical_thermal_displacements_percent_of_harmonic": 25, "four_phonon_percent_of_heat_carrying_phonons_scattering": 15, "tunnelling_percent_of_conductivity": 25}, "structure": {"cell": {"a": 7.204, "b": 12.325, "c": 7.284}, "sites": [["Ga", "4a", 0, 0, 0], ["Ga", "8d", 0.25, 0.25, 0], ["F", "4c", 0, 0.0413, 0.25], ["F", "8f", 0, 0.2841, 0.0512], ["F", "8g", 0.2098, 0.7163, 0.25], ["F", "16h", 0.1862, 0.104, 0.5468]], "relaxed_in": "r²SCAN", "starting_structure": "a calculated one from the Materials Cloud three-dimensional crystals database, as copied in the data set Massive Atomic Diversity"}, "ground_state": {"method": "r²SCAN", "program": "dft", "energy_above_hull_meV_per_atom": 10, "magnetic_order": "none"}, "notes_on_the_results": {"notes": ["The conductivity would be 15% higher without four-phonon scattering, and 1% lower in the relaxation-time approximation.", "Our own correction for the longest sound waves, which phono3py's mesh samples poorly, gives 9% of the conductivity.", "Tunnelling isn't calculated again for the mean values without four-phonon scattering, with one isotope of each element and in grains, but is held at 0.75 W/(m K).", "By the fitted force constants, the lowest optical mode at Γ is 76 cm⁻¹, moving the atoms mostly along a, with 60% of its kinetic energy on Ga (37% on Ga2 and 23% on Ga1) and 40% on F (32% on F4); and the lowest mode of the waves that double the cell, at q = (1/2, 1/2, 0), is 47 cm⁻¹, with 50% of its kinetic energy on Ga (25% on Ga1 and 25% on Ga2) and 50% on F (22% on F4 and 10% on F2).", "At 600 K its phonons are strongly damped. Heat then also shifts their frequencies, which is left out, and can change the value by a third or more.", "A separate calculation of its harmonic spectrum, by frozen waves, found no imaginary mode at its own wavevectors.", "The remaining notes are on the crystal's structure and ground state.", "The crystal lies 10 meV per atom above another structure of this formula, a measured one (COD 8100893) in space group R-3c."]}, "run_times": {"this_property": ["Drawing of randomly displaced supercells: 3 s on 4 vCPUs (AMD EPYC).", "r²SCAN single point, 62 runs: from 7 s (72 atoms, 4 k-points) to 31 s (120 atoms, 2×2×2 k-mesh) on 16 vCPUs (AMD EPYC), summing to 15 min.", "r²SCAN DFPT permittivity and Born charges with their ground state (24 atoms, 36 k-points, further k-points of its own for the field's response): 14 s on 16 vCPUs (AMD EPYC).", "phono3py and FourPhonon, phonon Boltzmann transport with three-phonon scattering and randomly sampled four-phonon processes, after a fit of force constants to given forces (24 atoms, 294 three-phonon q-points): 6.8 min on 16 vCPUs (AMD EPYC).", "Together these used 5.9 vCPU-hours."]}}